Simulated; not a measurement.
{"formula": "UTi2O6", "space_group": "C2/m", "property": "magnetic ground state among collinear orders", "method": {"name": "r²SCAN+U (U = 1 eV on uranium and 1.4 eV on Ti)", "program": "dft", "known_error": "On oxides and halides of Ce and uranium we have tested it on only two measured magnets, which are too few to give its error."}, "notes": ["The moments are spins alone, and a site's is that within a sphere whose radius is about 0.4 of its atom's shortest bond.", "The values with spin–orbit coupling rest on a further run, with no atom moved and the spins started along c. All the others leave it out.", "The moments on uranium are the spins alone, without the orbital moment, which opposes the spin and is usually as large or larger. The real moments on uranium, and their order, may be quite different, or they may vanish.", "In our tests on UO₂, CeO₂ and CeF₃, the gap in r²SCAN+U was about 1 to 3 eV too narrow (against the measured gaps in Chen and Kaltsoyannis, J. Phys. Chem. C 126, 11426, 2022; Lukens et al., Chemical Science, 2023; and Itoh et al., Journal of Luminescence, 2009).", "With spin–orbit coupling a gap in r²SCAN+U is usually too narrow, so it needn't be nearer the real one than the gap without."], "caution": "Some of these results are doubtful; see the notes after them.", "structure": {"cell": {"a": 9.867, "b": 3.792, "c": 6.914, "beta": 118.93}, "sites": [["U", "2a", 0, 0, 0], ["Ti", "4i", 0.1778, 0, 0.6102], ["O", "4i", 0.0235, 0, 0.6929], ["O", "4i", 0.2796, 0, 0.4052], ["O", "4i", 0.348, 0, 0.8947]], "relaxed_in": "r²SCAN+U (U = 1 eV on uranium and 1.4 eV on Ti)", "starting_structure": "a measured one from the Crystallography Open Database"}, "values": {"magnetic_order": "ferromagnetic", "kind_of_order_is_decided_in_this_method": false, "net_moment_μB_per_formula_unit": 2.0, "magnetisation_T": 0.21, "site_moments_μB": {"U": 1.68}, "with_spin_orbit": {"sizes_of_spin_moments_μB": {"U": 1.59}, "net_spin_moment_μB_per_formula_unit": 1.91}, "without_it_on_the_same_k_points": {"sizes_of_spin_moments_μB": {"U": 1.68}, "net_spin_moment_μB_per_formula_unit": 2.0}, "list_of_orders": [{"order": "spins opposed in none of the U–U pairs at 3.79 Å, all at 5.29 Å and none at 6.54 Å", "energy_meV_per_magnetic_atom": -0.1}, {"order": "spins opposed in none of the U–U pairs at 3.79 Å, none at 5.29 Å and all at 6.54 Å", "energy_meV_per_magnetic_atom": 0.0}, {"order": "parallel spins", "energy_meV_per_magnetic_atom": 0}, {"order": "spins opposed in none of the U–U pairs at 3.79 Å, half at 5.29 Å and half at 6.54 Å", "energy_meV_per_magnetic_atom": 0.0}, {"order": "spins opposed in all of the U–U pairs at 3.79 Å, half at 5.29 Å and half at 6.54 Å", "energy_meV_per_magnetic_atom": 2.3}]}, "ground_state": {"method": "r²SCAN+U", "program": "dft", "energy_above_hull_meV_per_atom": 0}, "notes_on_the_results": {"notes": ["By their coarse meshes of k-points, the list's energies can be several meV off.", "The magnetic order is undecided, since the lowest states are too close to rank with confidence. One of them has opposed spins and no net moment, and the values are for another.", "This is the lowest state found from 11 collinear starts. The list's distances and energies, per U, are from rougher runs with fewer k-points, on the structure relaxed from parallel spins. With the full k-points, and relaxed only where that promised a gain, the best other state lies within 0.1 meV per U of it. The gap depends on the order: in r²SCAN+U and on the same k-points, another state, with opposed spins and no net moment, has a gap that is 0.06 eV wider. The list leaves out further states, from 0.0 up.", "The electrons with a U may settle in several states, and this is the lowest that a search found in this cell."]}}